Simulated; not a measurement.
{"formula": "BaAl4O7", "space_group": "Pnma", "property": "Seebeck coefficient against doping and temperature", "of": {"carriers": "holes"}, "method": {"name": "Boltzmann equation at a constant relaxation time, on HSE06's bands with spin–orbit coupling, as our own script fitted them to its levels and r²SCAN's", "program": "The DFT code and BoltzTraP2 26.3.1", "known_error": "In our only tests with gaps over 1 eV in r²SCAN, on three oxides and TiCoSb, whose gaps reach 2.2 eV, it fell short of all 14 measured coefficients, typically by a third. Our checks add no k-points between the lines that a note describes, so a value can occasionally be off by several times what they show, above all where many bands cross near an edge, as in a supercell."}, "notes": ["Each mass is that of one parabolic band with as many holes and the same conductivity or Seebeck coefficient.", "The values without an axis are for grains of all orientations side by side.", "While one sign of carrier conducts, the coefficient depends on how the relaxation time changes with energy, and not on its length. The second set of values has scattering in proportion to the density of states, which in doped crystals missed measurements by more, nearly always falling short, and sometimes had the wrong sign.", "Doping only moves the Fermi level in the static crystal's bands, which is crude at 10²¹ per cm³. Phonon drag and polarons are left out, and whether the crystal can be so doped or so heated isn't calculated.", "The remaining notes are on the crystal's structure and ground state.", "The gap in r²SCAN is typically 20 to 30% too narrow, by our tests."], "caution": "Some of these results are doubtful; see the notes after them.", "values": {"net_doping_per_cm3": [1e+18, 1e+19, 1e+20, 1e+21], "seebeck_coefficient_microvolt_per_K": {"300 K": [763, 565, 367, 172], "600 K": [820, 621, 423, 224], "900 K": [845, 647, 448, 249]}, "seebeck_coefficient_with_scattering_by_density_of_states_microvolt_per_K": {"300 K": [758, 560, 362, 170], "600 K": [815, 617, 418, 220], "900 K": [840, 641, 443, 243]}, "seebeck_coefficient_by_axis_microvolt_per_K": {"a": {"300 K": [737, 539, 341, 155], "600 K": [812, 614, 416, 220], "900 K": [846, 648, 449, 252]}, "b": {"300 K": [null, null, null, null], "600 K": [null, null, null, null], "900 K": [null, null, null, null]}, "c": {"300 K": [788, 590, 391, 193], "600 K": [833, 634, 436, 235], "900 K": [853, 654, 456, 255]}}, "conductivity_over_relaxation_time_1e18_per_ohm_m_s": {"300 K": [0.0031, 0.031, 0.31, 2.9], "600 K": [0.0026, 0.026, 0.26, 2.5], "900 K": [0.0023, 0.023, 0.23, 2.2]}, "conductivity_over_relaxation_time_by_axis_1e18_per_ohm_m_s": {"a": {"300 K": [0.0011, 0.011, 0.11, 0.93], "600 K": [0.00084, 0.0084, 0.083, 0.79], "900 K": [0.00071, 0.0071, 0.071, 0.68]}, "b": {"300 K": [null, null, null, null], "600 K": [null, null, null, null], "900 K": [null, null, null, null]}, "c": {"300 K": [0.0043, 0.043, 0.43, 4.4], "600 K": [0.0043, 0.043, 0.43, 4.2], "900 K": [0.0038, 0.038, 0.38, 3.8]}}, "fermi_level_below_the_valence_band_top_eV": {"300 K": [-0.18, -0.12, -0.06, 0.01], "600 K": [-0.4, -0.28, -0.16, -0.03], "900 K": [-0.63, -0.45, -0.27, -0.09]}, "conductivity_mass_in_electron_masses": {"300 K": [9.0, 9.0, 9.0, 9.6], "600 K": [11, 11, 11, 11], "900 K": [12, 12, 12, 13]}, "seebeck_mass_in_electron_masses": {"300 K": [8.1, 8.1, 8.0, 7.5], "600 K": [6.2, 6.2, 6.2, 5.9], "900 K": [5.1, 5.1, 5.1, 4.8]}, "highest_power_factor_over_relaxation_time_1e10_W_per_m_K2_s": {"300 K": 8.7, "600 K": 13, "900 K": 14}, "doping_at_that_power_factor_per_cm3": {"300 K": 1e+21, "600 K": 1e+21, "900 K": 1e+21}, "seebeck_coefficient_at_that_power_factor_microvolt_per_K": {"300 K": 172, "600 K": 224, "900 K": 249}, "gap_of_these_bands_eV": 6.03}, "structure": {"cell": {"a": 10.264, "b": 12.891, "c": 4.898}, "sites": [["Ba", "4c", 0.1664, 0.25, 0.2266], ["Al", "8d", 0.0922, 0.6319, 0.2937], ["Al", "8d", 0.1569, 0.0016, 0.7997], ["O", "4c", 0.3384, 0.25, 0.7082], ["O", "8d", 0.0693, 0.1162, 0.8024], ["O", "8d", 0.1097, 0.6134, 0.6454], ["O", "8d", 0.1899, 0.5312, 0.1453]], "relaxed_in": "r²SCAN", "starting_structure": "a calculated one from the Materials Project"}, "ground_state": {"method": "r²SCAN", "program": "dft", "energy_above_hull_meV_per_atom": 40, "magnetic_order": "none"}, "notes_on_the_results": {"notes": ["The holes are so heavy that they may hop rather than move in bands, which the calculation assumes.", "The bands are r²SCAN's, corrected by a fit to HSE06's own levels at 34 k-points. Near the edges the fit misses a point that is left out of it by about 1 meV, on average.", "The bands have a gap of 6.03 eV, against a gap of 5.06 eV in r²SCAN with spin–orbit coupling.", "The sums count the calculated bands' states within 1.2 eV of the band edges, with BoltzTraP2's limit on the Fermi function's argument (fd._FD_XMAX) set to 60. For the second set, our script finds the mean squared velocity at each energy in bins of 0.005 meV, on up to eight randomly shifted k-meshes.", "BoltzTraP2 interpolated the bands from 147 k-points that symmetry leaves distinct, and misses further points near the edges by about 3 meV. The crystal's lattice planes lie up to 12.9 Å apart, so each k-point near a band edge was put on a line of 12 across the zone, at right angles to those planes. As a check, the sums were repeated with lines of half as many, and with a Fourier series that is smoother from one line to the next, each time with other random shifts. That changes the given tables of Seebeck coefficients and conductivities by 3% or less, with a coefficient's size taken as at least 86 μV/K and at most 500. Any that it changes by over 5%, or doesn't give, is null, as is an axis's coefficient wherever its conductivity is. So is any mass or power factor that rests on one, or itself changes by over 10%, or whose best doping isn't settled.", "The highest power factor is sought among the dopings of 10¹⁷ to 10²¹ per cm³ that give the coefficient the carriers' own sign, and leave the Fermi level within 0.5 eV of the gap. At 300, 600 and 900 K it is still rising at one of those limits.", "The remaining notes are on the crystal's structure and ground state.", "The crystal's relaxation began in space group Pmc2_1 with 48 atoms in the primitive cell, and ended within 0.03 Å of the higher symmetry of space group Pnma.", "Another structure of this formula, one built by analogy with a form of SrAl₄O₇, in space group C2/c, lies 24 meV per atom below the crystal."]}, "run_times": {"this_property": ["r²SCAN+SOC single point with band energies, 8 runs (48 atoms, 16 k-points): from 51 s (bands at 5 k-points) to 7.1 min (bands at 46 k-points) on 16 vCPUs, summing to 20 min.", "Gaussian-process model of a hybrid's correction to the bands, 3 runs: 1 to 2 s each on 4 vCPUs (Intel Xeon), summing to 5 s.", "HSE06+SOC single point with band energies, 5 runs (48 atoms, 6 k-points, bands at 6 k-points, light settings): 5.5 to 6.3 min each on 32 vCPUs (AMD EPYC), summing to 29 min.", "BoltzTraP2, band interpolation and Boltzmann transport, 3 runs (48 atoms, 34 bands): from 35 s (93 irreducible k-points) to 43 s (147 irreducible k-points) on 4 vCPUs (Intel Xeon), summing to 1.9 min.", "Together these used 21 vCPU-hours."]}}